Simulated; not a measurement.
{"formula": "TlIn2PuI6", "space_group": "R3", "property": "band gap", "method": {"name": "HSE06, without phonons or spin–orbit coupling", "program": "dft", "known_error": "We have no test on such magnets, and in our tests on four magnetic dioxides of actinides HSE06 missed the measured gap by 0.3 eV on average."}, "notes": ["The least direct gap is taken within one spin.", "Spin–orbit coupling, which is left out, splits a partly filled f shell, and may change this gap markedly.", "Coordinates of k are in the reciprocal axes of the conventional cell.", "The remaining notes are on the crystal's structure and ground state.", "A partly filled 5f shell has several states in r²SCAN, and a calculation can end in one that is up to 0.1 eV per atom above the lowest, with another gap and another ranking of the magnetic orders.", "r²SCAN puts the filled 5f levels of plutonium too high and the empty ones too low, so the real gap may be much wider than r²SCAN's, as it was by 1.5 to 2 eV in our tests of three dioxides.", "r²SCAN+rVV10 can choose the wrong magnetic order, or give one to a crystal that really has none."], "caution": "The crystal's structure or ground state is in some doubt; see the notes after the results.", "values": {"band_gap_eV": 1.99, "gap_type": "indirect", "valence_top_at": "Γ", "conduction_bottom_at": "zone-boundary point k = (0, 0.5, 1)", "least_direct_gap_eV": 2.04, "least_direct_gap_at": "Γ", "band_gap_with_spin_orbit_eV": null}, "structure": {"cell": {"a": 8.614, "c": 21.088}, "sites": [["Tl", "3a", 0, 0, 0], ["In", "3a", 0, 0, 0.2023], ["In", "3a", 0, 0, 0.7225], ["Pu", "3a", 0, 0, 0.5152], ["I", "9b", -0.0079, 0.7139, 0.6074], ["I", "9b", 0.0603, 0.344, 0.1024]], "relaxed_in": "r²SCAN+rVV10", "starting_structure": "a calculated one from the Alexandria database"}, "ground_state": {"method": "r²SCAN+rVV10", "program": "dft", "energy_above_hull_meV_per_atom": 55, "band_gap_eV": 0.82, "band_gap_with_spin_orbit_eV": 0.82, "magnetic_order": "ferromagnetic", "kind_of_order_is_decided_in_this_method": false}, "notes_on_the_results": {"notes": ["Both edges belong to the majority spin.", "HSE06 with spin–orbit coupling isn't set up here for magnets. The change that the coupling makes in r²SCAN+rVV10 would leave a gap of 1.99 eV, but what it does to this partly filled shell there needn't hold in HSE06.", "The remaining notes are on the crystal's structure and ground state.", "The ground state's moments on plutonium are the spins alone, without the orbital moments that spin–orbit coupling brings. The real moments on plutonium, and their order, may be quite different, or they may vanish.", "The magnetic order is undecided, since the lowest states are too close to rank with confidence.", "The gap depends on the order: in r²SCAN+rVV10 and on the same k-points, another state, with opposed spins and no net moment, has a gap that is 0.08 eV wider.", "A distortion to a lower symmetry strains the crystal by up to 0.3% and shifts atoms by up to 0.03 Å, which is averaged out in the structure that is given."]}, "run_times": {"this_property": ["HSE06 single point with band energies, 2 runs (10 atoms, 3×3×3 k-mesh, bands at 9 k-points, spin-polarised): 13 to 20 min each on 32 vCPUs (Intel Xeon).", "PBEsol+U single point, 2 runs (10 atoms, 8 k-points, spin-polarised): 38 s to 4.8 min each on 4 vCPUs (Intel Xeon).", "PBEsol+U search for the lowest filling of the orbitals (10 atoms, 8 k-points, spin-polarised, light settings): 7.6 min on 4 vCPUs (Intel Xeon).", "Together these used 19 vCPU-hours."]}}